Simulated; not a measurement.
{"material": "amorphous Si₀.₇Zn₀.₃O₁.₇ on monolayer WS₂", "family": "amorphous insulators on monolayer channels", "design": {"channel": "WS2", "host": "Si", "guest": "Zn", "share": 0.3, "nitrogen": 0}, "what": "one periodic stack of amorphous Si₀.₇Zn₀.₃O₁.₇ and monolayer WS₂, with two interfaces", "formula": "W12Zn15H8O89S24Si35", "method": "A stack is periodic, with one perfect trigonal prismatic sheet of 12 formula units between the two faces of a film of the insulator. The film was melted and quenched alone by the learned potential PET-MAD, with every mass set to 25 u, and four hydrogens on each face, which extra anions balance (two H₂O in an oxide). Restraints kept it within 21 Å, the anions apart, and each hydrogen on an anion near its face. That potential, with D3's dispersion, laid the sheet on the film and set the stack's height. Then r²SCAN+rVV10 relaxed its atoms for up to about eight steps at Γ, and r²SCAN at one other k-point lined up the sheet and the film's middle by the potentials at their atoms. The insulator's edges are medians over 6 cells of the glass alone, which PET-MAD quenched and r²SCAN relaxed. They are from PBE0 with 1/ε∞ of exact exchange, in one snapshot of PET-MAD's zero-point and 300 K vibrations. The sheet is cut from the 2H crystal, as r²SCAN+rVV10 relaxes that. Its edges are the free sheet's in HSE06, each moved as spin–orbit coupling moves r²SCAN's. The code is our DFT code, but for the crystal, the spin–orbit shifts and the glass's ε∞, which are VASP's.", "check_against_measurements": {"summary": "This method failed its check, against 20 barriers for holes by photoemission on MoS₂ and WS₂ of one or more layers. A change of insulator was 1.31 eV off (root mean square), where 0.5 was allowed and predicting no change gives 1.28. The values were 1.0 eV off, and the worst, one each of TiO₂ and ZnO, 2.5 eV. Three changes of channel on silica were 0.95 eV off, against 0.57. Six conduction edges by internal photoemission were from 0.4 eV too low to 1.4 eV too high. These figures are from before hydrogen was tethered to the anions in the melt. The channel's gap, which the barrier for electrons subtracts, is unchecked, as are the density, the permittivity and the bonds.", "properties": {}}, "caveats": ["The barriers rest on the dipoles of the film's faces, which the potential and the assumed amount of hydrogen set, and the standard errors leave that out. The potential feels no long-range field, and nothing keeps a film unpolarised. So a stack's barriers are for the film's middle, between faces whose own can differ by 2 eV. An insulator that is grown on a sheet may meet it quite differently, and its screening of the sheet's gap isn't included.", "A stack has a gap if r²SCAN gives it over 0.3 eV at its one k-point. The others are averaged in, and the mean is unsound if they are the majority.", "By our own rule, a cell is partly crystallised if its cations' strongest Bragg peak is over half a perfect crystal's. Glassy ones have 0.15 to 0.4 of it, and some lie between.", "The hybrid's gaps of these glasses can miss those of real films by about 2 eV either way. Silica's is 9.9 eV against a measured 8.9 (Afanas'ev and Stesmans, 2000).", "The quick quench leaves defects in some films, such as molecules of water, or silicon with under four anions."], "against_photoemission": "This very pair wasn't compared. In the check's SiO₂ on monolayer WS₂, the barrier for holes is 0.97 eV above one group's measured value. In the check's SiO₂ on multilayer WS₂, the insulator's conduction edge over the channel's valence edge is 0.59 eV above one group's measured value, and the barrier for holes is 0.85 eV above one group's measured value. This design may miss by another amount.", "this_stack": {"electron_barrier_ev": 2.036, "hole_barrier_ev": 3.474, "r2scan_gap_at_one_k_point_ev": 2.469}, "mean_of_all_stacks": {"electron_barrier_ev": 1.746, "hole_barrier_ev": 3.765, "percent_with_a_gap": 100.0}, "partly_crystallised": false, "strongest_bragg_peak_of_the_cations": 0.17, "closest_pair_across_without_hydrogen": {"atoms": "S–O", "angstrom": 2.99}, "hydrogens_on_no_anion": 0, "oxygens_with_two_or_more_hydrogens": 0, "silicons_with_under_four_anions": 0, "quench_ps": 14.7, "structure_from_learned_potential": {"lattice_angstrom": [[10.97, 0.0, 0.0], [-5.485, 9.5, 0.0], [0.0, 0.0, 29.1]], "sites_fractional": [["W", 0.1607, 0.6527, 0.0507], ["S", 0.8283, 0.3206, 0.9963], ["S", 0.8279, 0.3202, 0.1036], ["W", 0.3283, 0.9891, 0.0504], ["S", 0.995, 0.6536, 0.9968], ["S", 0.9945, 0.6544, 0.1039], ["W", 0.1618, 0.1542, 0.0506], ["S", 0.8291, 0.8213, 0.9963], ["S", 0.8288, 0.8213, 0.1036], ["W", 0.3275, 0.4869, 0.0502], ["S", 0.9956, 0.1541, 0.9967], ["S", 0.9942, 0.1539, 0.1041], ["W", 0.4954, 0.8213, 0.0505], ["S", 0.1617, 0.4876, 0.9966], ["S", 0.1614, 0.4874, 0.1041], ["W", 0.4952, 0.321, 0.0505], ["S", 0.1621, 0.9885, 0.9967], ["S", 0.1614, 0.9872, 0.1041], ["W", 0.6627, 0.6545, 0.0501], ["S", 0.3283, 0.3208, 0.9968], ["S", 0.3286, 0.3218, 0.1042], ["W", 0.8284, 0.9875, 0.0501], ["S", 0.4951, 0.6547, 0.9967], ["S", 0.4954, 0.6539, 0.1031], ["W", 0.6612, 0.1538, 0.0501], ["S", 0.3272, 0.8197, 0.9978], ["S", 0.328, 0.822, 0.1036], ["W", 0.8278, 0.4864, 0.0502], ["S", 0.4948, 0.1547, 0.9966], ["S", 0.4952, 0.1545, 0.1041], ["W", 0.9954, 0.8217, 0.05], ["S", 0.662, 0.4875, 0.9966], ["S", 0.6624, 0.4885, 0.1039], ["W", 0.9949, 0.3205, 0.0502], ["S", 0.6611, 0.987, 0.9966], ["S", 0.6618, 0.9875, 0.1039], ["Si", 0.8119, 0.1174, 0.859], ["O", 0.8685, 0.417, 0.2045], ["O", 0.4552, 0.6162, 0.3511], ["O", 0.6189, 0.926, 0.3438], ["O", 0.8929, 0.8377, 0.2434], ["Si", 0.1942, 0.5333, 0.759], ["Si", 0.647, 0.8644, 0.5662], ["O", 0.6696, 0.7425, 0.5886], ["Zn", 0.8021, 0.2988, 0.713], ["Si", 0.0882, 0.6477, 0.5723], ["Zn", 0.5743, 0.6108, 0.463], ["O", 0.2502, 0.7075, 0.2712], ["O", 0.6362, 0.9681, 0.6043], ["Si", 0.6009, 0.9996, 0.7269], ["O", 0.1362, 0.7377, 0.3466], ["O", 0.4419, 0.0053, 0.3088], ["O", 0.6577, 0.104, 0.8643], ["Si", 0.4809, 0.7609, 0.7974], ["O", 0.0289, 0.677, 0.5253], ["O", 0.3684, 0.8286, 0.3927], ["Zn", 0.1163, 0.1575, 0.6041], ["O", 0.2101, 0.6085, 0.5608], ["O", 0.871, 0.4755, 0.847], ["O", 0.6047, 0.37, 0.8156], ["O", 0.3903, 0.572, 0.2634], ["Si", 0.0435, 0.9472, 0.266], ["O", 0.3314, 0.6231, 0.7904], ["O", 0.8264, 0.0237, 0.8994], ["Zn", 0.0566, 0.322, 0.366], ["O", 0.9842, 0.613, 0.27], ["O", 0.7486, 0.0002, 0.7218], ["O", 0.9758, 0.3252, 0.6883], ["O", 0.4032, 0.5788, 0.4396], ["O", 0.3988, 0.9856, 0.6071], ["O", 0.2505, 0.3643, 0.3768], ["O", 0.7468, 0.4169, 0.6775], ["Si", 0.86, 0.3134, 0.4647], ["O", 0.4889, 0.8344, 0.8465], ["O", 0.9829, 0.4709, 0.4728], ["O", 0.0052, 0.1006, 0.39], ["Si", 0.3799, 0.7086, 0.246], ["O", 0.5, 0.0891, 0.4158], ["O", 0.2112, 0.4093, 0.734], ["Zn", 0.7771, 0.4802, 0.6113], ["Zn", 0.3572, 0.995, 0.3655], ["O", 0.7504, 0.3766, 0.2856], ["Si", 0.3328, 0.5301, 0.3913], ["O", 0.7877, 0.6448, 0.8137], ["O", 0.9619, 0.661, 0.6916], ["Zn", 0.3596, 0.2757, 0.3612], ["Si", 0.9011, 0.1208, 0.5265], ["O", 0.1736, 0.6223, 0.7182], ["O", 0.3283, 0.1274, 0.7588], ["Si", 0.0595, 0.9983, 0.3681], ["Zn", 0.6626, 0.4516, 0.3353], ["Si", 0.2651, 0.0051, 0.7992], ["Si", 0.2382, 0.9475, 0.62], ["O", 0.8691, 0.8765, 0.7651], ["O", 0.7176, 0.6251, 0.727], ["Zn", 0.5646, 0.956, 0.4094], ["O", 0.3935, 0.744, 0.6249], ["O", 0.6433, 0.1567, 0.7447], ["O", 0.1965, 0.5552, 0.3846], ["O", 0.4101, 0.5362, 0.5789], ["Si", 0.6165, 0.2481, 0.4043], ["O", 0.6548, 0.6795, 0.2917], ["O", 0.649, 0.7245, 0.2013], ["Si", 0.8995, 0.0895, 0.4314], ["Si", 0.7378, 0.7035, 0.2422], ["Si", 0.4941, 0.9815, 0.8592], ["O", 0.1413, 0.7835, 0.6047], ["O", 0.2193, 0.9478, 0.6765], ["Zn", 0.0838, 0.6959, 0.8945], ["Si", 0.7651, 0.486, 0.8109], ["Si", 0.3711, 0.66, 0.5756], ["O", 0.5241, 0.8545, 0.2579], ["O", 0.7458, 0.5632, 0.2313], ["O", 0.9505, 0.3194, 0.3166], ["O", 0.6135, 0.5672, 0.5181], ["Zn", 0.2319, 0.1135, 0.7021], ["Si", 0.0853, 0.2759, 0.7076], ["O", 0.1437, 0.8801, 0.2722], ["O", 0.4007, 0.9598, 0.9046], ["O", 0.4204, 0.0352, 0.8211], ["Zn", 0.1434, 0.7895, 0.721], ["O", 0.9771, 0.8517, 0.3951], ["O", 0.9981, 0.1896, 0.5697], ["Si", 0.13, 0.7346, 0.2908], ["O", 0.4963, 0.878, 0.7609], ["O", 0.2042, 0.0558, 0.5966], ["Si", 0.8101, 0.5524, 0.712], ["Zn", 0.038, 0.5327, 0.6676], ["O", 0.5169, 0.97, 0.6803], ["O", 0.7075, 0.1186, 0.2813], ["Si", 0.2085, 0.709, 0.3915], ["Si", 0.488, 0.5614, 0.3025], ["O", 0.1541, 0.2145, 0.6708], ["O", 0.721, 0.3139, 0.4479], ["Si", 0.8472, 0.6892, 0.4018], ["O", 0.7389, 0.9678, 0.427], ["O", 0.49, 0.7814, 0.5413], ["Si", 0.4852, 0.9162, 0.6283], ["O", 0.6152, 0.4793, 0.6022], ["O", 0.1859, 0.0471, 0.8389], ["Zn", 0.6605, 0.7994, 0.37], ["Zn", 0.5288, 0.2155, 0.778], ["O", 0.8161, 0.0542, 0.8091], ["O", 0.5433, 0.3378, 0.389], ["O", 0.3486, 0.69, 0.1914], ["Si", 0.7414, 0.7166, 0.774], ["O", 0.0133, 0.1482, 0.7453], ["O", 0.9668, 0.5194, 0.6039], ["O", 0.7711, 0.9613, 0.5323], ["Si", 0.0012, 0.4426, 0.8465], ["O", 0.1685, 0.8493, 0.7826], ["Si", 0.5786, 0.5753, 0.5707], ["O", 0.4784, 0.412, 0.3095], ["O", 0.1352, 0.7179, 0.4384], ["O", 0.1267, 0.0853, 0.2339], ["Si", 0.7872, 0.2613, 0.3116], ["O", 0.0043, 0.9833, 0.3157], ["O", 0.0608, 0.4572, 0.7942], ["O", 0.7014, 0.6929, 0.4098], ["O", 0.9163, 0.2486, 0.4235], ["O", 0.7105, 0.2472, 0.3608], ["O", 0.9359, 0.2793, 0.8624], ["O", 0.9758, 0.1015, 0.48], ["O", 0.8328, 0.2177, 0.5095], ["O", 0.2298, 0.0726, 0.3694], ["O", 0.8726, 0.6343, 0.4509], ["O", 0.1147, 0.5531, 0.8817], ["O", 0.8239, 0.4737, 0.7591], ["O", 0.6035, 0.7227, 0.7897], ["Si", 0.8418, 0.4958, 0.2469], ["O", 0.8319, 0.5959, 0.3581], ["O", 0.0446, 0.8305, 0.907], ["Si", 0.8634, 0.0201, 0.7608], ["Si", 0.5664, 0.9749, 0.2986], ["Si", 0.0041, 0.6273, 0.4723], ["H", 0.4024, 0.6581, 0.1741], ["H", 0.9501, 0.4704, 0.1856], ["H", 0.6437, 0.8093, 0.205], ["H", 0.0894, 0.1481, 0.2332], ["H", 0.4104, 0.9107, 0.9306], ["H", 0.2397, 0.1421, 0.85], ["H", 0.0955, 0.9081, 0.8858], ["H", 0.8831, 0.9805, 0.8946]]}, "structure_after_r2scan": {"lattice_angstrom": [[10.97, 0.0, 0.0], [-5.485, 9.5, 0.0], [0.0, 0.0, 29.1]], "sites_fractional": [["W", 0.1574, 0.6407, 0.0489], ["S", 0.8245, 0.3078, 0.9946], ["S", 0.8247, 0.3082, 0.1024], ["W", 0.3249, 0.9768, 0.0488], ["S", 0.9915, 0.6416, 0.9948], ["S", 0.9912, 0.642, 0.1025], ["W", 0.1586, 0.1421, 0.0491], ["S", 0.8255, 0.8092, 0.9945], ["S", 0.8264, 0.8093, 0.1025], ["W", 0.3243, 0.4751, 0.0489], ["S", 0.9923, 0.142, 0.995], ["S", 0.9912, 0.1418, 0.1028], ["W", 0.4919, 0.8088, 0.0491], ["S", 0.1581, 0.4746, 0.9948], ["S", 0.1573, 0.4746, 0.103], ["W", 0.4922, 0.3095, 0.0491], ["S", 0.1592, 0.9771, 0.9948], ["S", 0.1582, 0.9753, 0.103], ["W", 0.6594, 0.6424, 0.0487], ["S", 0.3251, 0.3088, 0.9951], ["S", 0.3251, 0.3091, 0.103], ["W", 0.8249, 0.9752, 0.0487], ["S", 0.4918, 0.642, 0.995], ["S", 0.4921, 0.6414, 0.1023], ["W", 0.658, 0.1418, 0.0489], ["S", 0.3244, 0.8077, 0.9959], ["S", 0.3241, 0.8098, 0.1023], ["W", 0.8245, 0.4747, 0.0487], ["S", 0.4923, 0.1436, 0.9951], ["S", 0.4917, 0.1425, 0.103], ["W", 0.9925, 0.8098, 0.0484], ["S", 0.6583, 0.4754, 0.9948], ["S", 0.6593, 0.476, 0.1029], ["W", 0.9915, 0.3084, 0.0487], ["S", 0.6574, 0.975, 0.995], ["S", 0.6585, 0.9751, 0.103], ["Si", 0.804, 0.1183, 0.8597], ["O", 0.8826, 0.4252, 0.206], ["O", 0.4622, 0.6206, 0.351], ["O", 0.6242, 0.9292, 0.3434], ["O", 0.8993, 0.8438, 0.2429], ["Si", 0.1896, 0.5341, 0.7604], ["Si", 0.6443, 0.8676, 0.5648], ["O", 0.6688, 0.7485, 0.5886], ["Zn", 0.801, 0.3044, 0.7162], ["Si", 0.0876, 0.6507, 0.5737], ["Zn", 0.5805, 0.612, 0.4629], ["O", 0.2547, 0.7102, 0.2714], ["O", 0.6354, 0.9747, 0.6018], ["Si", 0.5991, 0.0028, 0.7269], ["O", 0.147, 0.7477, 0.3473], ["O", 0.4462, 0.0078, 0.3093], ["O", 0.6506, 0.1065, 0.8663], ["Si", 0.4768, 0.764, 0.7968], ["O", 0.0338, 0.6826, 0.5259], ["O", 0.3761, 0.8321, 0.3943], ["Zn", 0.1073, 0.1549, 0.606], ["O", 0.2088, 0.6099, 0.5633], ["O", 0.8653, 0.4758, 0.8477], ["O", 0.6001, 0.3713, 0.8154], ["O", 0.3954, 0.5757, 0.2636], ["Si", 0.0491, 0.9517, 0.2662], ["O", 0.3264, 0.6256, 0.7917], ["O", 0.8178, 0.0205, 0.8984], ["Zn", 0.0634, 0.3258, 0.365], ["O", 0.9888, 0.6178, 0.2729], ["O", 0.7455, 0.0008, 0.7218], ["O", 0.9721, 0.3281, 0.69], ["O", 0.4096, 0.5799, 0.4392], ["O", 0.3968, 0.9894, 0.6066], ["O", 0.2566, 0.3687, 0.3755], ["O", 0.7459, 0.421, 0.6787], ["Si", 0.8657, 0.3182, 0.4642], ["O", 0.488, 0.8397, 0.8456], ["O", 0.9879, 0.475, 0.4743], ["O", 0.0132, 0.106, 0.3902], ["Si", 0.3848, 0.712, 0.246], ["O", 0.5059, 0.0943, 0.416], ["O", 0.2075, 0.4106, 0.7354], ["Zn", 0.7769, 0.4848, 0.6131], ["Zn", 0.362, 0.9977, 0.3661], ["O", 0.7562, 0.3807, 0.2859], ["Si", 0.3388, 0.534, 0.3908], ["O", 0.7822, 0.6463, 0.8147], ["O", 0.961, 0.6651, 0.6923], ["Zn", 0.3661, 0.2799, 0.3606], ["Si", 0.8983, 0.1193, 0.5257], ["O", 0.1702, 0.6236, 0.7194], ["O", 0.3226, 0.13, 0.7594], ["Si", 0.0658, 0.002, 0.3685], ["Zn", 0.6699, 0.4584, 0.3349], ["Si", 0.2606, 0.0084, 0.8001], ["Si", 0.2372, 0.9498, 0.6214], ["O", 0.8656, 0.8802, 0.7673], ["O", 0.7169, 0.6301, 0.7277], ["Zn", 0.5726, 0.9633, 0.4086], ["O", 0.397, 0.7514, 0.6258], ["O", 0.6412, 0.1586, 0.7461], ["O", 0.2028, 0.5598, 0.3845], ["O", 0.4103, 0.5405, 0.5809], ["Si", 0.6224, 0.2528, 0.4039], ["O", 0.6617, 0.6845, 0.2916], ["O", 0.6535, 0.7239, 0.201], ["Si", 0.9063, 0.0952, 0.431], ["Si", 0.745, 0.7081, 0.2419], ["Si", 0.4879, 0.9832, 0.8597], ["O", 0.1399, 0.7859, 0.6062], ["O", 0.222, 0.9501, 0.6779], ["Zn", 0.0716, 0.6938, 0.8948], ["Si", 0.7605, 0.4881, 0.8118], ["Si", 0.3708, 0.6637, 0.5771], ["O", 0.5283, 0.8578, 0.2579], ["O", 0.7541, 0.568, 0.232], ["O", 0.9557, 0.3223, 0.3163], ["O", 0.612, 0.5689, 0.5195], ["Zn", 0.2293, 0.1154, 0.7022], ["Si", 0.0808, 0.2774, 0.7093], ["O", 0.1504, 0.8853, 0.2722], ["O", 0.3859, 0.954, 0.9031], ["O", 0.4168, 0.0373, 0.8207], ["Zn", 0.1428, 0.7915, 0.7223], ["O", 0.9844, 0.8567, 0.3964], ["O", 0.989, 0.1827, 0.5704], ["Si", 0.1373, 0.7409, 0.2914], ["O", 0.4897, 0.8768, 0.7587], ["O", 0.2002, 0.0581, 0.5993], ["Si", 0.8092, 0.5573, 0.713], ["Zn", 0.0355, 0.5348, 0.6688], ["O", 0.5233, 0.983, 0.6789], ["O", 0.7115, 0.1221, 0.2811], ["Si", 0.216, 0.7139, 0.3922], ["Si", 0.4947, 0.5661, 0.3021], ["O", 0.1472, 0.2143, 0.6722], ["O", 0.7284, 0.3212, 0.4471], ["Si", 0.8538, 0.6944, 0.4025], ["O", 0.7462, 0.9736, 0.4257], ["O", 0.4858, 0.7819, 0.5413], ["Si", 0.4871, 0.9239, 0.6277], ["O", 0.6164, 0.4871, 0.6046], ["O", 0.184, 0.0504, 0.8405], ["Zn", 0.6674, 0.8039, 0.3695], ["Zn", 0.5234, 0.2163, 0.7781], ["O", 0.8047, 0.0581, 0.8088], ["O", 0.5501, 0.3433, 0.3886], ["O", 0.3527, 0.6917, 0.1915], ["Si", 0.7379, 0.7197, 0.7751], ["O", 0.0085, 0.151, 0.7472], ["O", 0.9649, 0.5222, 0.6048], ["O", 0.766, 0.9602, 0.5295], ["Si", 0.9958, 0.4431, 0.8476], ["O", 0.1618, 0.8527, 0.7835], ["Si", 0.5783, 0.58, 0.572], ["O", 0.4853, 0.4165, 0.309], ["O", 0.1404, 0.7208, 0.4388], ["O", 0.1351, 0.092, 0.2356], ["Si", 0.7921, 0.2645, 0.3114], ["O", 0.0078, 0.9829, 0.3164], ["O", 0.0554, 0.4576, 0.7952], ["O", 0.7079, 0.6984, 0.41], ["O", 0.9243, 0.2549, 0.4234], ["O", 0.7159, 0.2488, 0.3608], ["O", 0.9295, 0.2795, 0.8631], ["O", 0.9791, 0.1044, 0.4802], ["O", 0.8337, 0.2187, 0.5084], ["O", 0.2361, 0.0771, 0.3692], ["O", 0.878, 0.6391, 0.4519], ["O", 0.1089, 0.5547, 0.8827], ["O", 0.8224, 0.4782, 0.76], ["O", 0.5985, 0.7244, 0.7894], ["Si", 0.8504, 0.5012, 0.2478], ["O", 0.839, 0.5995, 0.3594], ["O", 0.0255, 0.8245, 0.9043], ["Si", 0.858, 0.0226, 0.762], ["Si", 0.5708, 0.9782, 0.2984], ["Si", 0.0096, 0.6317, 0.4729], ["H", 0.4036, 0.6559, 0.1744], ["H", 0.9692, 0.477, 0.1892], ["H", 0.6537, 0.812, 0.2011], ["H", 0.092, 0.1474, 0.2286], ["H", 0.3878, 0.8992, 0.9288], ["H", 0.2394, 0.1419, 0.8542], ["H", 0.0823, 0.9047, 0.8846], ["H", 0.877, 0.9798, 0.8943]]}, "definitions": "The barrier for holes is the channel's valence edge less the insulator's, and that for electrons is the insulator's conduction edge less the channel's. By our own rule, the glass's valence edge passes over one filled level for every 20 anions, which in oxides usually puts it 0.2 to 0.7 eV under the highest, and with nitrogen can put it further. Its conduction edge passes over up to as many empty levels that are spread over fewer than ten atoms.", "run_times": ["r²SCAN and HSE06 on the channel in our DFT code, 2 runs (3 to 12 atoms): 22 to 28 s each on 16 vCPUs (AMD EPYC, Intel Xeon).", "melt, quench and vibrations of the glass with PET-MAD, 6 runs (119 atoms): 2,493 to 3,565 s each on 4 vCPUs (AMD EPYC).", "r²SCAN relaxation of the glass in our DFT code, 6 runs (119 atoms): 314 to 859 s each on 16 vCPUs (AMD EPYC).", "levels of the glass in our DFT code, once with HSE06 and twice with dielectric-dependent PBE0, 6 runs (119 atoms): 268 to 503 s each on 16 vCPUs (AMD EPYC, Intel Xeon).", "melt and quench of the film with PET-MAD, 16 runs (147 atoms): 1,758 to 3,210 s each on 4 vCPUs (AMD EPYC).", "relaxation of the sheet on the film with PET-MAD and D3, 16 runs (183 atoms): 460 to 771 s each on 4 vCPUs (AMD EPYC).", "r²SCAN+rVV10 relaxation of the stack in our DFT code, 16 runs (183 atoms): 66 to 204 s each on 16 vCPUs (AMD EPYC, Intel Xeon)."]}